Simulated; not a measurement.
{"formula": "Ba3TiSn2O9", "space_group": "P-3m1", "property": "infrared spectrum", "method": {"name": "r²SCAN, from the harmonic vibrations at Γ and the Born charges", "program": "dft", "known_error": "In our tests of r²SCAN on 200 measured infrared and Raman lines of 41 crystals, half of the frequencies were within 1.6% and nine in ten within 7%, soft ones worst, but no intensity was compared with a measurement."}, "notes": ["By symmetry, the optical modes are 4A1g + 5Eg, seen in Raman spectra alone; 7A2u + 9Eu, seen in infrared spectra alone; and 2A1u + A2g, seen in neither.", "Only a few kinds of bond are examined in naming a mode's motion, so it may also stretch others.", "The lines are at their harmonic, transverse frequencies. Stability away from Γ wasn't calculated. Intensities are areas, averaged over directions and for a mole of the formula as it's written. A relative one has the largest as 100, and is null where symmetry forbids the line. Brackets give the direction of the field that is absorbed. Only the main shares of the kinetic energy are given.", "The values leave out spin–orbit coupling.", "The remaining notes are on the crystal's structure and ground state.", "In a wide-gap oxide of Ti, V, Nb, Ta, Mo or W, the gap in r²SCAN is typically 0 to 15% below the measured edge of absorption, by our tests."], "values": {"infrared_active_lines": 16, "strongest_line_cm-1": 231, "its_intensity_km_per_mol": 7382, "total_intensity_km_per_mol": 17019, "highest_polar_longitudinal_frequency_cm-1": 752, "lines": [{"frequency_cm-1": 99, "symmetry": "A2u (∥ c)", "relative_intensity": 1, "raman_active": false, "kinetic_energy": "Ba 93%"}, {"frequency_cm-1": 110, "symmetry": "Eu (⊥ c)", "relative_intensity": 3, "raman_active": false, "kinetic_energy": "Ba 92%"}, {"frequency_cm-1": 112, "symmetry": "Eg", "relative_intensity": null, "raman_active": true, "kinetic_energy": "Ba 94%"}, {"frequency_cm-1": 113, "symmetry": "A1g", "relative_intensity": null, "raman_active": true, "kinetic_energy": "Ba 92%"}, {"frequency_cm-1": 144, "symmetry": "Eu (⊥ c)", "relative_intensity": 10, "raman_active": false, "kinetic_energy": "Ba 52%, Sn 27%, O 17%"}, {"frequency_cm-1": 145, "symmetry": "A2u (∥ c)", "relative_intensity": 4, "raman_active": false, "kinetic_energy": "Ba 53%, Sn 26%, O 16%"}, {"frequency_cm-1": 165, "symmetry": "A1u", "relative_intensity": null, "raman_active": false, "kinetic_energy": "O 100%"}, {"frequency_cm-1": 173, "symmetry": "Eu (⊥ c)", "relative_intensity": 4, "raman_active": false, "kinetic_energy": "O 86%"}, {"frequency_cm-1": 179, "symmetry": "Eg", "relative_intensity": null, "raman_active": true, "kinetic_energy": "O 75%, Sn 21%"}, {"frequency_cm-1": 183, "symmetry": "A2g", "relative_intensity": null, "raman_active": false, "kinetic_energy": "O 100%"}, {"frequency_cm-1": 231, "symmetry": "Eu (⊥ c)", "relative_intensity": 100, "raman_active": false, "kinetic_energy": "O 70%, Sn 22%"}, {"frequency_cm-1": 251, "symmetry": "A1g", "relative_intensity": null, "raman_active": true, "kinetic_energy": "Sn 87%"}, {"frequency_cm-1": 254, "symmetry": "A2u (∥ c)", "relative_intensity": 40, "raman_active": false, "kinetic_energy": "O 68%, Sn 32%"}, {"frequency_cm-1": 261, "symmetry": "Eu (⊥ c)", "relative_intensity": 1, "raman_active": false, "kinetic_energy": "O 99%"}, {"frequency_cm-1": 262, "symmetry": "A1u", "relative_intensity": null, "raman_active": false, "kinetic_energy": "O 100%"}, {"frequency_cm-1": 265, "symmetry": "Eg", "relative_intensity": null, "raman_active": true, "kinetic_energy": "Sn 73%, O 26%"}, {"frequency_cm-1": 302, "symmetry": "A2u (∥ c)", "relative_intensity": 4, "raman_active": false, "kinetic_energy": "Ti 59%, O 32%"}, {"frequency_cm-1": 305, "symmetry": "Eu (⊥ c)", "relative_intensity": 3, "raman_active": false, "kinetic_energy": "Ti 59%, O 24%, Sn 16%"}, {"frequency_cm-1": 346, "symmetry": "Eu (⊥ c)", "relative_intensity": 1, "raman_active": false, "kinetic_energy": "O 93%"}, {"frequency_cm-1": 381, "symmetry": "Eg", "relative_intensity": null, "raman_active": true, "kinetic_energy": "O 99%"}, {"frequency_cm-1": 417, "symmetry": "A2u (∥ c)", "relative_intensity": 3, "raman_active": false, "kinetic_energy": "O 72%, Ti 25%"}, {"frequency_cm-1": 419, "symmetry": "A1g", "relative_intensity": null, "raman_active": true, "kinetic_energy": "O 96%"}, {"frequency_cm-1": 456, "symmetry": "Eu (⊥ c)", "relative_intensity": 2, "raman_active": false, "kinetic_energy": "O 94%", "motion": "stretches Sn–O"}, {"frequency_cm-1": 485, "symmetry": "Eg", "relative_intensity": null, "raman_active": true, "kinetic_energy": "O 99%", "motion": "stretches Sn–O and Ti–O"}, {"frequency_cm-1": 551, "symmetry": "A2u (∥ c)", "relative_intensity": 21, "raman_active": false, "kinetic_energy": "O 98%", "motion": "stretches Sn–O and Ti–O"}, {"frequency_cm-1": 590, "symmetry": "Eu (⊥ c)", "relative_intensity": 32, "raman_active": false, "kinetic_energy": "O 96%", "motion": "stretches Sn–O"}, {"frequency_cm-1": 743, "symmetry": "A1g", "relative_intensity": null, "raman_active": true, "kinetic_energy": "O 98%", "motion": "stretches Sn–O and Ti–O"}, {"frequency_cm-1": 749, "symmetry": "A2u (∥ c)", "relative_intensity": 0, "raman_active": false, "kinetic_energy": "O 97%", "motion": "stretches Sn–O"}]}, "structure": {"cell": {"a": 5.777, "c": 7.077}, "sites": [["Ba", "1a", 0, 0, 0], ["Ba", "2d", "1/3", "2/3", 0.3347], ["Ti", "1b", 0, 0, 0.5], ["Sn", "2d", "1/3", "2/3", 0.829], ["O", "3e", 0.5, 0, 0], ["O", "6i", 0.1626, 0.8374, 0.6613]], "relaxed_in": "r²SCAN", "starting_structure": "a calculated one from the Alexandria database"}, "ground_state": {"method": "r²SCAN", "program": "dft", "energy_above_hull_meV_per_atom": 0, "magnetic_order": "none"}, "notes_on_the_results": {"notes": ["The Born charges, as means over directions and each element's atoms, are 2.75 for Ba, 5.98 for Ti, 4.83 for Sn and −2.66 for O. A line's dipole needn't follow from the mean Born charges, since their principal values run from −4.34 to −1.95 for O."]}, "run_times": {"this_property": ["r²SCAN DFPT Γ-point phonons, permittivity and Born charges with their ground state (15 atoms, 4×4×4 k-mesh, further k-points of its own for the field's response): 30 s on 16 vCPUs (AMD EPYC)."]}}